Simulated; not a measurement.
{"formula": "Sr4HfO6", "space_group": "R-3c", "property": "Seebeck coefficient against doping and temperature", "of": {"carriers": "electrons"}, "method": {"name": "Boltzmann equation at a constant relaxation time, on HSE06's bands with spin–orbit coupling, as our own script fitted them to its levels and r²SCAN's", "program": "The DFT code and BoltzTraP2 26.3.1", "known_error": "In our only tests with gaps over 1 eV in r²SCAN, on three oxides and TiCoSb, whose gaps reach 2.2 eV, it fell short of all 14 measured coefficients, typically by a third."}, "notes": ["BoltzTraP2 interpolated the bands from 115 k-points that symmetry leaves distinct, and misses further points near the edges by about 3 meV.", "Each mass is that of one parabolic band with as many electrons and the same conductivity or Seebeck coefficient.", "The values without an axis are for grains of all orientations side by side.", "While one sign of carrier conducts, the coefficient depends on how the relaxation time changes with energy, and not on its length. The second set of values has scattering in proportion to the density of states, which in doped crystals missed measurements by more, nearly always falling short, and sometimes had the wrong sign.", "The highest power factor is sought among the dopings of 10¹⁷ to 10²¹ per cm³ that give the coefficient the carriers' own sign, and leave the Fermi level within 0.5 eV of the gap.", "Doping only moves the Fermi level in the static crystal's bands, which is crude at 10²¹ per cm³. Phonon drag and polarons are left out, and whether the crystal can be so doped or so heated isn't calculated.", "The remaining notes are on the crystal's structure and ground state.", "The gap in r²SCAN is typically 20 to 30% too narrow, by our tests."], "values": {"net_doping_per_cm3": [1e+18, 1e+19, 1e+20, 1e+21], "seebeck_coefficient_microvolt_per_K": {"300 K": [-692, -494, -300, -118], "600 K": [-755, -557, -358, -159], "900 K": [-774, -576, -377, -172]}, "seebeck_coefficient_with_scattering_by_density_of_states_microvolt_per_K": {"300 K": [-536, -341, -170, -112], "600 K": [-710, -512, -322, -165], "900 K": [-764, -566, -369, -179]}, "seebeck_coefficient_by_axis_microvolt_per_K": {"a": {"300 K": [-653, -455, -265, -84], "600 K": [-717, -519, -321, -122], "900 K": [-748, -549, -351, -152]}, "c": {"300 K": [-703, -505, -310, -125], "600 K": [-763, -564, -366, -165], "900 K": [-778, -580, -381, -176]}}, "conductivity_over_relaxation_time_1e18_per_ohm_m_s": {"300 K": [0.017, 0.17, 1.7, 15], "600 K": [0.015, 0.15, 1.5, 14], "900 K": [0.014, 0.14, 1.4, 13]}, "conductivity_over_relaxation_time_by_axis_1e18_per_ohm_m_s": {"a": {"300 K": [0.006, 0.059, 0.55, 4.0], "600 K": [0.0038, 0.038, 0.37, 3.1], "900 K": [0.003, 0.03, 0.3, 2.5]}, "c": {"300 K": [0.04, 0.4, 4.0, 38], "600 K": [0.038, 0.38, 3.8, 37], "900 K": [0.036, 0.36, 3.6, 35]}}, "fermi_level_above_the_conduction_band_bottom_eV": {"300 K": [-0.12, -0.07, 0.0, 0.08], "600 K": [-0.32, -0.2, -0.08, 0.06], "900 K": [-0.53, -0.35, -0.17, 0.03]}, "conductivity_mass_in_electron_masses": {"300 K": [1.6, 1.6, 1.7, 1.9], "600 K": [1.8, 1.8, 1.9, 1.9], "900 K": [2.0, 2.0, 2.0, 2.1]}, "seebeck_mass_in_electron_masses": {"300 K": [4.6, 4.7, 4.7, 4.4], "600 K": [3.8, 3.8, 3.8, 3.3], "900 K": [2.9, 2.9, 2.9, 2.5]}, "highest_power_factor_over_relaxation_time_1e10_W_per_m_K2_s": {"300 K": 23, "600 K": 37, "900 K": 40}, "doping_at_that_power_factor_per_cm3": {"300 K": 5e+20, "600 K": 8e+20, "900 K": 8e+20}, "seebeck_coefficient_at_that_power_factor_microvolt_per_K": {"300 K": -165, "600 K": -183, "900 K": -190}, "gap_of_these_bands_eV": 5.31}, "structure": {"cell": {"a": 9.924, "c": 12.12}, "sites": [["Sr", "6a", 0, 0, 0.25], ["Sr", "18e", 0.3572, 0, 0.25], ["Hf", "6b", 0, 0, 0], ["O", "36f", 0.0271, 0.1838, 0.3984]], "relaxed_in": "r²SCAN", "starting_structure": "a calculated one from the Alexandria database"}, "ground_state": {"method": "r²SCAN", "program": "dft", "energy_above_hull_meV_per_atom": 66, "magnetic_order": "none"}, "notes_on_the_results": {"notes": ["The bands are r²SCAN's, corrected by a fit to HSE06's own levels at 36 k-points. Near the edges the fit misses a point that is left out of it by about 4 meV, on average.", "The bands have a gap of 5.31 eV, against a gap of 4.29 eV in r²SCAN with spin–orbit coupling.", "Within 0.3 eV of their bottom, the conduction bands have minima at Γ (one valley) and at the zone-boundary point k = (0.5, 0.5, 0) (one valley, 0.03 eV higher). Here k is in the reciprocal axes of the conventional cell. Valleys with a barrier of under 15 meV between them count as one."]}, "run_times": {"this_property": ["r²SCAN+SOC single point with band energies, 7 runs (22 atoms, 32 k-points): from 12 s (bands at 4 k-points) to 55 s (bands at 52 k-points) on 16 vCPUs (AMD EPYC), summing to 3.1 min.", "Gaussian-process model of a hybrid's correction to the bands, 3 runs: 1 to 2 s each on 4 vCPUs (Intel Xeon), summing to 4 s.", "HSE06+SOC single point with band energies, 5 runs (22 atoms, 3×3×3 k-mesh, bands at 6 k-points, light settings): 1.9 to 2.3 min each on 32 vCPUs (AMD EPYC), summing to 10 min.", "BoltzTraP2, band interpolation and Boltzmann transport (22 atoms, 23 bands, 115 irreducible k-points): 6 s on 4 vCPUs (Intel Xeon).", "BoltzTraP2, band interpolation and search for valleys (22 atoms, 23 bands, 115 irreducible k-points): 2 s on 4 vCPUs (Intel Xeon).", "Together these used 6.4 vCPU-hours."]}}